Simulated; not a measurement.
{"formula": "KCu2UBr8", "space_group": "P-1", "property": "magnetic ground state among collinear orders", "method": {"name": "r²SCAN+U (U = 1 eV on uranium)", "program": "dft", "known_error": "On oxides and halides of Ce and uranium we have tested it on only two measured magnets, which are too few to give its error."}, "notes": ["The moments are spins alone, and a site's is that within a sphere whose radius is about 0.4 of its atom's shortest bond.", "A label such as Br3 counts that element's sites, in the structure's order.", "The values with spin–orbit coupling rest on a further run, with no atom moved and the spins started along c. All the others leave it out. A small change in an actinide's spin doesn't show that the coupling matters little.", "The polarisation is averaged over about 0.1 eV.", "r²SCAN binds monovalent Cu in halides too weakly against divalent Cu and the metal, by 0.3 to 0.5 eV for each Cu atom in our tests against measurement. So it makes the real CuCl, CuBr and CuI unstable, and halides with less Cu too stable.", "The moments on uranium are the spins alone, without the orbital moment, which opposes the spin and is usually as large or larger. The real moments on uranium, and their order, may be quite different, or they may vanish."], "caution": "Some of these results are doubtful; see the notes after them.", "structure": {"cell": {"a": 6.624, "b": 6.711, "c": 9.678, "alpha": 85.86, "beta": 87.3, "gamma": 72.66}, "sites": [["K", "1a", 0, 0, 0], ["Cu", "2i", 0.3728, 0.2987, 0.2668], ["U", "1b", 0, 0, 0.5], ["Br", "2i", 0.2511, 0.7472, 0.7165], ["Br", "2i", 0.2529, 0.7825, 0.295], ["Br", "2i", 0.2543, 0.2675, 0.4999], ["Br", "2i", 0.2684, 0.3402, 0.0447]], "relaxed_in": "r²SCAN+U (U = 1 eV on uranium)", "starting_structure": "a calculated one from the Alexandria database"}, "values": {"magnetic_order": "ferrimagnetic", "kind_of_order_is_decided_in_this_method": false, "net_moment_μB_per_formula_unit": 1.0, "magnetisation_T": 0.028, "site_moments_μB": {"Cu": -0.28, "U": 1.94, "Br3": -0.03, "Br4": -0.08, "Br1": -0.04, "Br2": -0.04}, "spin_polarisation_at_fermi_level_percent": 100, "whole_band_gap_of_the_insulating_spin_eV": 2.38, "with_spin_orbit": {"sizes_of_spin_moments_μB": {"Cu": 0.28, "U": 1.82}, "net_spin_moment_μB_per_formula_unit": 0.91}, "without_it_on_the_same_k_points": {"sizes_of_spin_moments_μB": {"Cu": 0.28, "U": 1.94}, "net_spin_moment_μB_per_formula_unit": 1.0}}, "ground_state": {"method": "r²SCAN+U", "program": "dft", "energy_above_hull_meV_per_atom": 82}, "notes_on_the_results": {"notes": ["By their coarse meshes of k-points, the list's energies can be several meV off.", "The runs in the list of orders had another structure, spin state or filling of the orbitals than the ground state, so their energies don't measure the coupling of its spins.", "The crystal's relaxation began in space group C2/m with 12 atoms in the primitive cell, and didn't keep that symmetry.", "The magnetic order is undecided, since no other order was obtained on this structure. The values are for the one that reached it.", "No state is clearly lower than this one, of those found from 21 collinear starts. The list's distances and energies, per U, are from rougher runs with fewer k-points, on one structure from earlier in the search, far from the final one. With the two compared states relaxed and with the full k-points, the lowest of them lies 0.2 meV per U below this state, which is too little to count. The list leaves out further states, from +26 up.", "Parallel spins gain 55 meV per U by a distortion that changes the crystal's symmetry, to which an opposed start led. Much of that gain may come from another filling of the f orbitals, and not from the atoms' moves. No other order was obtained there, so none is compared with it.", "The electrons with a U may settle in several states, and this is the lowest that a search found in this cell. The orbitals with a U have less symmetry than the starting structure, and the atoms were free to follow. An order of f orbitals can distort a crystal far more here than it really does.", "The ground state's Fermi level lies about 0.2 eV below a gap of about 0.6 eV, with 1 hole between them for every 12 atoms. It is a half-metal, with its gap in the minority spin.", "The crystal comes out as a metal with its U, which suits insulators: a U favours moments, and an order of charges or orbitals that would open a gap can be missed."]}}